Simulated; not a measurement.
{"formula": "Ga2TeSeS", "space_group": "Cc", "property": "lattice thermal conductivity", "of": {"temperature_K": 300}, "method": {"name": "the phonons' Boltzmann equation with three-phonon, four-phonon and isotope scattering, and wave-like tunnelling between branches, on forces from r²SCAN+rVV10", "program": "The DFT code, phono3py 4.13 and FourPhonon 1.3, with our own scripts for the force constants", "known_error": "In our test of r²SCAN near 300 K on 44 crystals that are bonded in three dimensions, it lay typically 13% above single crystals' measured values and 50% above polycrystals', and one in ten was off by a factor of 2."}, "notes": ["Te and S are ordered here on sites with like surroundings, over which a real sample may mix them at random. The conductivity is the ordered model's. Scattering by disorder is left out, so the disordered alloy's may be several times lower, above all where it mixes unlike masses.", "The conductivity is a mean over directions, for the perfect lattice as it is at 0 K, whether or not that survives to this temperature.", "The force constants were fitted to the forces in 142 randomly displaced supercells, with Born charges found by perturbation theory with r²SCAN.", "The strongest bonds set the cubic forces' share, which says little of a loosely held atom.", "The carriers' medians are weighted by the heat that each mode carries, and that of the free path needn't be the product of the other two. These medians follow whichever modes still carry the heat, so more scattering can raise them.", "Branches are counted from the lowest at each wavevector.", "The phonons' mesh has 810 wavevectors, and a listed mode's share of the heat is that of all its equivalent wavevectors together. The modes nearest Γ also stand for the longer waves that the mesh misses, so their shares, and those of the lowest frequencies, depend on the mesh. The four-phonon rates are sampled at random, so the lifetime and share of a mode that is scattered mostly that way can be far off.", "Tunnelling between branches is in the conductivity, and is left out of the shares of the heat and of the medians.", "Wavevectors q are in the reciprocal axes of the conventional cell.", "The values leave out spin–orbit coupling.", "The remaining notes are on the crystal's structure and ground state.", "The gap in r²SCAN+rVV10 is typically 20 to 30% too narrow, by our tests."], "values": {"conductivity_W_per_m_K": 2.6, "conductivity_by_axis_W_per_m_K": {"a": 2.7, "b": 2.0, "c": 3.4}, "principal_conductivities_W_per_m_K": [2.0, 2.5, 3.4], "isotopically_pure_conductivity_W_per_m_K": 2.7, "conductivity_in_100_nm_grains_W_per_m_K": 1.6, "conductivity_by_axis_within_one_100_nm_grain_W_per_m_K": {"a": 1.6, "b": 1.2, "c": 2.0}, "frequency_below_which_heat_is_carried_in_100_nm_grains_cm-1": {"50%": 38, "90%": 98}, "percent_of_heat_by_the_lowest_three_branches_in_100_nm_grains": 68, "lattice_thermal_diffusivity_mm2_per_s": 1.8, "isochoric_heat_capacity_MJ_per_m3_K": 1.46, "heat_carriers": {"median_free_path_nm": 67, "median_speed_km_per_s": 1.8, "median_lifetime_ps": 33, "percent_of_heat_capacity_that_carries_half_the_heat": 0.63}, "frequency_below_which_heat_is_carried_cm-1": {"50%": 28, "90%": 79}, "percent_of_heat_by_frequency_cm-1": {"0 to 20": 26, "20 to 40": 46, "40 to 60": 12, "60 to 80": 6, "80 to 100": 4, "100 to 120": 2, "over 120": 4}, "percent_of_heat_by_branch": {"1": 28, "2": 32, "3": 21, "4": 2, "5": 1, "6": 1, "7 to 30": 14}, "modes_that_carry_the_most_heat": [{"branch": 3, "at": "q = (1/5, 0, −1/9)", "equivalent_wavevectors": 2, "frequency_cm-1": 22, "speed_km_per_s": 3.4, "lifetime_ps": 75, "percent_of_heat": 2.5}, {"branch": 3, "at": "q = (0, 1/9, 1/9)", "equivalent_wavevectors": 4, "frequency_cm-1": 30, "speed_km_per_s": 3.7, "lifetime_ps": 38, "percent_of_heat": 2.5}, {"branch": 3, "at": "q = (1/5, 1/9, −1/9)", "equivalent_wavevectors": 4, "frequency_cm-1": 27, "speed_km_per_s": 3.3, "lifetime_ps": 45, "percent_of_heat": 2.3}, {"branch": 2, "at": "q = (0, 1/9, 1/9)", "equivalent_wavevectors": 4, "frequency_cm-1": 15, "speed_km_per_s": 1.9, "lifetime_ps": 130, "percent_of_heat": 2.2}, {"branch": 1, "at": "q = (1/5, 0, −1/9)", "equivalent_wavevectors": 2, "frequency_cm-1": 12, "speed_km_per_s": 1.9, "lifetime_ps": 210, "percent_of_heat": 2.2}, {"branch": 1, "at": "q = (0, 1/9, 0)", "equivalent_wavevectors": 2, "frequency_cm-1": 9, "speed_km_per_s": 1.7, "lifetime_ps": 300, "percent_of_heat": 2.0}, {"branch": 1, "at": "q = (0, 0, 1/9)", "equivalent_wavevectors": 2, "frequency_cm-1": 12, "speed_km_per_s": 2.0, "lifetime_ps": 170, "percent_of_heat": 2.0}, {"branch": 2, "at": "q = (1/5, 1/9, −1/9)", "equivalent_wavevectors": 4, "frequency_cm-1": 18, "speed_km_per_s": 2.1, "lifetime_ps": 85, "percent_of_heat": 1.8}], "heat_capacity_weighted_anharmonic_linewidth_percent_of_frequency": 1.6, "cubic_forces_at_classical_thermal_displacements_percent_of_harmonic": 18, "four_phonon_percent_of_heat_carrying_phonons_scattering": 26, "tunnelling_percent_of_conductivity": 3}, "structure": {"cell": {"a": 11.679, "b": 7.116, "c": 7.424, "beta": 120.84}, "sites": [["Ga", "4a", 0, 0.0506, 0], ["Ga", "4a", 0.1727, 0.393, 0.5125], ["Te", "4a", 0.0193, 0.4083, 0.106], ["Se", "4a", 0.2068, 0.1002, 0.6764], ["S", "4a", 0.3682, 0.4356, 0.133]], "relaxed_in": "r²SCAN+rVV10", "starting_structure": "a calculated one from the Open Quantum Materials Database"}, "ground_state": {"method": "r²SCAN+rVV10", "program": "dft", "energy_above_hull_meV_per_atom": 45, "magnetic_order": "none"}, "notes_on_the_results": {"notes": ["The direction of the lowest principal value lies along b.", "The conductivity would be 48% higher without four-phonon scattering, and unchanged in the relaxation-time approximation.", "Our own correction for the longest sound waves, which phono3py's mesh samples poorly, gives 15% of the conductivity.", "The grains' walls are taken to scatter every phonon. The conductivity in grains includes 0.08 W/(m K) of tunnelling, which was calculated again with the walls' scattering added to the modes' widths. The values by axis within one grain include tunnelling.", "By the fitted force constants, the lowest optical mode at Γ is 47 cm⁻¹, with 61% of its kinetic energy on Se, 23% on Te and 16% on Ga; and the lowest mode of the waves that double the cell, at the zone-boundary point q = (1, 0, 0), is 36 cm⁻¹, with 53% of its kinetic energy on Se, 25% on Te and 18% on Ga. Under 40 cm⁻¹ the fit can be off by tens of cm⁻¹, and can hide a weak instability. A mode can be low because its atoms are heavy, so these shares needn't show which atom is held most loosely.", "A separate calculation of its harmonic spectrum, by frozen waves, found no imaginary mode at its own wavevectors."]}, "run_times": {"this_property": ["Drawing of randomly displaced supercells: 2 s on 4 vCPUs (AMD EPYC).", "r²SCAN+rVV10 single point, 146 runs: from 7 s (30 atoms, 9 k-points) to 43 s (50 atoms, 2×2×2 k-mesh) on 16 vCPUs (Intel Xeon), summing to 43 min.", "r²SCAN DFPT permittivity and Born charges with their ground state (10 atoms, 60 k-points, further k-points of its own for the field's response): 50 s on 16 vCPUs (Intel Xeon).", "phono3py and FourPhonon, phonon Boltzmann transport with three-phonon scattering and randomly sampled four-phonon processes, after a fit of force constants to given forces (10 atoms, 810 three-phonon q-points): 4.5 min on 16 vCPUs (AMD EPYC).", "Together these used 13 vCPU-hours."]}}